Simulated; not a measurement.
{"formula": "Sb3O4F", "space_group": "P2/c", "property": "spin–orbit splittings at the band edges", "method": {"name": "r²SCAN with spin–orbit coupling", "program": "dft", "known_error": "In our tests on 11 semiconductors with no atom heavier than tellurium, r²SCAN's split-off energies were typically 5% under the measured ones (in Carrier and Wei, arXiv:cond-mat/0403409), while its gaps are usually too narrow, and its spin splittings have had only one test against measurement (Sakano et al., arXiv:1205.3005)."}, "notes": ["The bands, and so the gap, were made self-consistent with spin–orbit coupling, with no atom moved.", "The crystal has an inversion, which with time reversal keeps every level twofold, so no band's spins are split.", "Coordinates of k are in the reciprocal axes of the conventional cell.", "The remaining notes are on the crystal's structure and ground state.", "The gap in r²SCAN is typically 20 to 30% too narrow, by our tests."], "caution": "The crystal's structure or ground state is in some doubt; see the notes after the results.", "values": {"r²SCAN_gap_without_the_coupling_eV": 3.04, "r²SCAN_gap_with_the_coupling_eV": 3.01, "valence_top_at": "zone-boundary point k = (0.5, 0.5, 0)", "conduction_bottom_at": "near k = (0.29, 0, −0.1)", "valence_spin_splitting_meV": 0, "valence_spin_splitting_coefficient_α_eV_Å": 0, "conduction_spin_splitting_meV": 0, "conduction_spin_splitting_coefficient_α_eV_Å": 0}, "structure": {"cell": {"a": 9.475, "b": 5.047, "c": 5.517, "beta": 89.67}, "sites": [["Sb", "2e", 0, 0.1892, 0.25], ["Sb", "4g", 0.3145, 0.2779, 0.6532], ["O", "4g", 0.1177, 0.095, 0.5862], ["O", "4g", 0.2397, 0.4344, 0.9533], ["F", "2f", 0.5, 0.4359, 0.25]], "relaxed_in": "r²SCAN", "starting_structure": "a calculated one from the Materials Project"}, "ground_state": {"method": "r²SCAN", "program": "dft", "energy_above_hull_meV_per_atom": 15, "magnetic_order": "none"}, "notes_on_the_results": {"notes": ["Without the coupling, neither edge is a threefold level that lies clear of the other bands, so no split-off energy is given.", "The remaining notes are on the crystal's structure and ground state.", "Learned potentials relaxed some other structures of this formula and put them higher, and DFT didn't calculate them, so one may still be lower."]}, "run_times": {"this_property": ["r²SCAN+SOC single point with band energies (16 atoms, 36 k-points, with a search for the band edges over many further k-points): 11 s on 16 vCPUs (AMD EPYC)."]}}